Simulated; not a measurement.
{"series": "The ions of SiH₄₋ₙ(NMe2)ₙ, in the gas", "what_changes": "the number of H ligands that NMe2 replaces, n", "about": "These values are gathered from the members' own records, and the series may have further members that aren't given here. A pair of members is compared in the methods that have both. The methods disagree on it if two put it in opposite orders, each by more than any stated margin, and it's otherwise too close to tell if one is within that margin. Signs are counted likewise. A percentage is null where the mean size is within the margin. Agreement between methods doesn't show that they're right.", "quantities": [{"quantity": "the vertical ionisation energy, in eV", "methods_and_checks": ["Single points in PySCF, in a triple-zeta basis with diffuse functions (quadruple zeta for CCSD(T)), on ωB97X-D3(BJ) structures, with a shared spin–orbit shift and, unless the value is vertical, zero-point energy. A member may never have been made. The check that follows covers only the members that are marked as within it. On 58 measured vertical ionisation energies of main-group molecules (all closed-shell, and mostly halides, hydrides and organics), ωB97M-V is off by a mean of 0.14 eV (1.3%), which passes the limit of 3% that was set beforehand, as do its trends."], "members": [{"member": "SiH4", "note": "It's within the check.", "ωB97M-V": 12.59, "PBE0-D3(BJ)": 12.42, "r²SCAN-D4": 12.29, "B2GP-PLYP-D3(BJ)": 12.68, "CCSD(T)": 12.81}, {"member": "SiH3(NMe2)", "ωB97M-V": 8.55, "PBE0-D3(BJ)": 8.37, "r²SCAN-D4": 8.26, "B2GP-PLYP-D3(BJ)": 8.53, "CCSD(T)": 8.63}, {"member": "SiH2(NMe2)2", "ωB97M-V": 8.29, "PBE0-D3(BJ)": 7.91, "r²SCAN-D4": 7.65, "B2GP-PLYP-D3(BJ)": 8.28, "CCSD(T)": 8.37}, {"member": "SiH(NMe2)3", "ωB97M-V": 7.79, "PBE0-D3(BJ)": 7.39, "r²SCAN-D4": 7.12, "B2GP-PLYP-D3(BJ)": 7.6}, {"member": "Si(NMe2)4", "ωB97M-V": 7.78, "PBE0-D3(BJ)": 7.23, "r²SCAN-D4": 6.87, "B2GP-PLYP-D3(BJ)": 7.41}], "agreement": {"margin": 0.05, "all methods": {"on_each_member's_sign": {"agree": 5, "disagree": 0}, "on_each_pair's_order": {"agree": 9, "disagree": 0, "too_close_to_tell": 1}}, "PBE0-D3(BJ) against ωB97M-V": {"on_each_member's_sign": {"agree": 5, "disagree": 0}, "on_each_pair's_order": {"agree": 9, "disagree": 0, "too_close_to_tell": 1}, "mean_difference": -0.336, "mean_absolute_difference_as_percent_of_the_mean_size": 3.7, "mean_absolute_difference_in_changes_between_members_as_percent_of_their_mean_size": 9.4}, "r²SCAN-D4 against ωB97M-V": {"on_each_member's_sign": {"agree": 5, "disagree": 0}, "on_each_pair's_order": {"agree": 9, "disagree": 0, "too_close_to_tell": 1}, "mean_difference": -0.562, "mean_absolute_difference_as_percent_of_the_mean_size": 6.2, "mean_absolute_difference_in_changes_between_members_as_percent_of_their_mean_size": 15.5}, "B2GP-PLYP-D3(BJ) against ωB97M-V": {"on_each_member's_sign": {"agree": 5, "disagree": 0}, "on_each_pair's_order": {"agree": 9, "disagree": 0, "too_close_to_tell": 1}, "mean_difference": -0.1, "mean_absolute_difference_as_percent_of_the_mean_size": 1.5, "mean_absolute_difference_in_changes_between_members_as_percent_of_their_mean_size": 10.6}, "CCSD(T) against ωB97M-V": {"on_each_member's_sign": {"agree": 3, "disagree": 0}, "on_each_pair's_order": {"agree": 3, "disagree": 0}, "mean_difference": 0.127, "mean_absolute_difference_as_percent_of_the_mean_size": 1.3, "mean_absolute_difference_in_changes_between_members_as_percent_of_their_mean_size": 3.3}}}, {"quantity": "the adiabatic ionisation energy, in eV", "methods_and_checks": ["Single points in PySCF, in a triple-zeta basis with diffuse functions (quadruple zeta for CCSD(T)), on ωB97X-D3(BJ) structures, with a shared spin–orbit shift and, unless the value is vertical, zero-point energy. A member may never have been made. Each ion has the lowest form that any start reached. Other isomers weren't searched for, and may lie lower. The check that follows covers only the members that are marked as within it. On 34 measured adiabatic ionisation energies of main-group molecules (mostly small hydrides, halides and alkyls, and none of Ga, In, Sn or Zn), ωB97M-V is off by a mean of 0.16 eV (1.6%), which passes the limit of 3% that was set beforehand, as do its trends."], "members": [{"member": "SiH4", "note": "SiH4⁺ has 1 new H–H contact at a bonding distance (0.79 Å). So this value isn't comparable with an intact ion's.", "ωB97M-V": 10.89, "PBE0-D3(BJ)": 10.78, "r²SCAN-D4": 10.77, "B2GP-PLYP-D3(BJ)": 10.85, "CCSD(T)": 10.97}, {"member": "SiH3(NMe2)", "ωB97M-V": 8.07, "PBE0-D3(BJ)": 7.92, "r²SCAN-D4": 7.83, "B2GP-PLYP-D3(BJ)": 8.04, "CCSD(T)": 8.15}, {"member": "SiH2(NMe2)2", "ωB97M-V": 7.69, "PBE0-D3(BJ)": 7.39, "r²SCAN-D4": 7.18, "B2GP-PLYP-D3(BJ)": 7.53, "CCSD(T)": 7.69}, {"member": "SiH(NMe2)3", "ωB97M-V": 7.43, "PBE0-D3(BJ)": 7.11, "r²SCAN-D4": 6.9, "B2GP-PLYP-D3(BJ)": 7.27, "CCSD(T)": 7.43}, {"member": "Si(NMe2)4", "ωB97M-V": 7.28, "PBE0-D3(BJ)": 6.97, "r²SCAN-D4": 6.76, "B2GP-PLYP-D3(BJ)": 7.11}], "agreement": {"margin": 0.05, "all methods": {"on_each_member's_sign": {"agree": 5, "disagree": 0}, "on_each_pair's_order": {"agree": 10, "disagree": 0}}, "PBE0-D3(BJ) against ωB97M-V": {"on_each_member's_sign": {"agree": 5, "disagree": 0}, "on_each_pair's_order": {"agree": 10, "disagree": 0}, "mean_difference": -0.238, "mean_absolute_difference_as_percent_of_the_mean_size": 2.9, "mean_absolute_difference_in_changes_between_members_as_percent_of_their_mean_size": 7.4}, "r²SCAN-D4 against ωB97M-V": {"on_each_member's_sign": {"agree": 5, "disagree": 0}, "on_each_pair's_order": {"agree": 10, "disagree": 0}, "mean_difference": -0.384, "mean_absolute_difference_as_percent_of_the_mean_size": 4.6, "mean_absolute_difference_in_changes_between_members_as_percent_of_their_mean_size": 14.0}, "B2GP-PLYP-D3(BJ) against ωB97M-V": {"on_each_member's_sign": {"agree": 5, "disagree": 0}, "on_each_pair's_order": {"agree": 10, "disagree": 0}, "mean_difference": -0.112, "mean_absolute_difference_as_percent_of_the_mean_size": 1.4, "mean_absolute_difference_in_changes_between_members_as_percent_of_their_mean_size": 5.1}, "CCSD(T) against ωB97M-V": {"on_each_member's_sign": {"agree": 4, "disagree": 0}, "on_each_pair's_order": {"agree": 6, "disagree": 0}, "mean_difference": 0.04, "mean_absolute_difference_as_percent_of_the_mean_size": 0.5, "mean_absolute_difference_in_changes_between_members_as_percent_of_their_mean_size": 3.0}}}, {"quantity": "the peak of the total cross section for ionisation by electrons, in Å²", "methods_and_checks": ["The binary-encounter-Bethe (BEB) model, on PySCF's Hartree–Fock orbitals with its threshold moved to DFT's ionisation energy, or on G₀W₀'s levels from ωB97X-D3(BJ). Both have core potentials beyond Ne. On 13 measured peak cross sections of main-group molecules (etchants, CO2 and halides of Si, Ga, Ge and Sn), BEB on Hartree–Fock's levels is off by a mean of 1.54 Å² (20.6%), and it misses the limits that were set beforehand (20% in values, 50% in their differences, and 85% of those with the right sign). On those 13, BEB on G₀W₀'s levels is off by 22.7%, and misses the limits too. On 7 more (alcohols, oxides of nitrogen and C2H2), which are too few to judge, the two are off by 12.5% and 20.6%, or 16.1% and 19.5% with a rough value for SiMe4."], "members": [{"member": "SiH4", "BEB on Hartree–Fock's levels": 5.17, "BEB on G₀W₀'s levels": 5.05}, {"member": "SiH3(NMe2)", "BEB on Hartree–Fock's levels": 11.9, "BEB on G₀W₀'s levels": 12.9}, {"member": "SiH2(NMe2)2", "BEB on Hartree–Fock's levels": 19.1, "BEB on G₀W₀'s levels": 21.2}, {"member": "SiH(NMe2)3", "BEB on Hartree–Fock's levels": 26.3, "BEB on G₀W₀'s levels": 29.7}, {"member": "Si(NMe2)4", "BEB on Hartree–Fock's levels": 33.5, "BEB on G₀W₀'s levels": 38.3}], "agreement": {"BEB on G₀W₀'s levels against BEB on Hartree–Fock's levels": {"on_each_member's_sign": {"agree": 5, "disagree": 0}, "on_each_pair's_order": {"agree": 10, "disagree": 0}, "mean_difference": 2.24, "mean_absolute_difference_as_percent_of_the_mean_size": 11.9, "mean_absolute_difference_in_changes_between_members_as_percent_of_their_mean_size": 17.2}}}, {"quantity": "the mean static electronic polarisability, in Å³", "methods_and_checks": ["ωB97M-V without its VV10 term, in PySCF, with all electrons in x2c-TZVPPall and diffuse functions. The polarisability is the electronic part alone, from the dipole in small static fields. The check that follows covers only the members that are marked as within it. On 16 measured polarisabilities (of hydrides, halides, three metallocenes and OsO4), ωB97M-V is off by a mean of 0.31 Å³ (3.6%), which passes the limit of 6% that was set beforehand, as do its trends."], "members": [{"member": "SiH4", "note": "It's within the check.", "ωB97M-V": 4.61}, {"member": "SiH3(NMe2)", "ωB97M-V": 9.46}, {"member": "SiH2(NMe2)2", "ωB97M-V": 14.3}, {"member": "SiH(NMe2)3", "ωB97M-V": 19.0}, {"member": "Si(NMe2)4", "ωB97M-V": 23.6}]}]}